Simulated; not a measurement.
{"formula": "HgIn2Te4", "space_group": "I-4", "property": "relaxed structure and ground state", "method": {"name": "revPBE+D3", "program": "dft", "in_general": "The crystal is relaxed with density functional theory in a plane-wave PAW code, using revPBE+D3, with spin. That is revPBE, a GGA functional, with the D3(BJ) correction for dispersion forces. DFT starts from a learned potential's guess (PET-MAD or PET-OMat) where that lies near the starting structure, and from the starting structure too where the guess goes far. A few collinear magnetic orders are tried wherever a moment survives, and the relaxation keeps the starting symmetry unless such an order lowers it. All this is at 0 K, for perfectly ordered crystals, without zero-point energy, spin–orbit coupling or a Hubbard U.", "caveats": ["Spin–orbit coupling, which is left out, may narrow or close this gap. In our tests on 257 tellurides, pooled over methods from PBE and r²SCAN to hybrids and G₀W₀, it took 0.2 eV off the gap in the median, and up to 0.6.", "Two orderings of Hg and In have been reported. This is the one in I-4, and the one in I-42m is calculated apart."]}, "structure": {"cell": {"a": 6.204, "c": 12.351}, "sites": [["Hg", "2a", 0, 0, 0], ["In", "2b", 0, 0, 0.5], ["In", "2c", 0, 0.5, 0.25], ["Te", "8g", 0.2138, 0.2818, 0.6417]], "relaxed_in": "revPBE+D3", "starting_structure": "a measured one from the Crystallography Open Database", "before_relaxation": {"space_group": "I-4", "cell": {"a": 6.186, "c": 12.37}, "sites": [["Hg", "2a", 0, 0, 0], ["In", "2b", 0, 0, 0.5], ["In", "2c", 0, 0.5, 0.25], ["Te", "8g", 0.23, 0.27, 0.635]]}}, "values": {"volume_Å3_per_atom": 33.96, "density_g_per_cm3": 6.57, "formation_energy_eV_per_atom": -0.208, "band_gap_eV": 0.6, "least_direct_gap_eV": 0.6, "magnetic_order": "none"}, "measured": ["Measured at an unlisted temperature: a = 6.186 Å and c = 12.370 Å (Hahn et al., Zeitschrift für anorganische und allgemeine Chemie 279, 241, 1955; COD 1537380). The relaxed volume is 0.4% larger. In the measured cell, the relaxed fractional coordinates put every atom within 0.15 Å of its measured place."], "notes_on_the_results": {"notes": ["Relaxed HgIn₂Te₄: space group I-4, 7 atoms in the primitive cell, 33.96 Å³ per atom, 6.57 g/cm³", "Neighbours: Hg has 4 Te at 2.84 Å [HgTe₄ tetrahedron, angles 104 to 112°]. In1 has 4 Te at 2.81 Å [InTe₄ tetrahedron, angles 103 to 113°]. In2 has 4 Te at 2.83 Å [InTe₄ tetrahedron, angles 103 to 124°]. Te has 2 In at 2.81 and 2.83 Å and 1 Hg at 2.84 Å.", "Formation energy: −0.208 eV per atom, from bcc Hg (space group Im-3m; revPBE+D3 puts this form 12 meV per atom lower than α-Hg), fcc In (space group Fm-3m, not its usual form) and trigonal Te (space group P3_121).", "Magnetism: no moments survive from a start with parallel spins.", "Band gap (revPBE+D3): 0.60 eV, direct, at Γ. Spin–orbit coupling, which is left out, may narrow or close this gap. In our tests on 257 tellurides, pooled over methods from PBE and r²SCAN to hybrids and G₀W₀, it took 0.2 eV off the gap in the median, and up to 0.6."]}, "run_times": {"this_calculation": ["revPBE+D3 single point, 3 runs (7 atoms): from 10 s (36 k-points, spin-polarised) to 11 s (144 k-points) on 4 vCPUs (AMD EPYC), summing to 32 s.", "revPBE+D3 relaxation (7 atoms, 75 k-points, 6 steps): 14 s on 4 vCPUs (AMD EPYC).", "revPBE+D3 single point with band energies, 2 runs (7 atoms, 5×5×5 k-mesh): 7 s (bands at 3 k-points) and 16 s (bands at 80 k-points) on 4 vCPUs (AMD EPYC).", "s-dftd3, D3 dispersion energies at several volumes (7 atoms): 1 s on 4 vCPUs (Intel Xeon).", "Together these used 4.7 vCPU-minutes."]}}